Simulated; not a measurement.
{"formula": "Na2Te2O5", "space_group": "C2/c", "property": "point defect", "of": {"defect": "Te vacancy", "site": ["Te", "8f", 0.06, 0.4954, 0.1779]}, "method": {"name": "HSE06 supercell at one k-point, with the atoms held where r²SCAN left them after a search in PBEsol, and corrected for its size", "program": "VASP 6.6.1, with our DFT code for the band gap and the permittivities, and pydefect 0.10.1 for the correction", "known_error": "This sort of defect wasn't checked systematically, but donors' levels deeper than 0.1 eV were 0.3 eV from measured ones on average, and anion vacancies' 0.5 eV; it binds localised holes less deeply than our study in r²SCAN, by up to 2 eV in the widest gaps."}, "notes": ["At a charge of −2 or above, the vacancy's holes can bond the anions around it in many ways. So further starting structures brought those anions together, or moved one towards the empty site. The most promising new structures, if any, were also relaxed in r²SCAN, and count where it finds them clearly lower. A still lower one isn't ruled out.", "Only the nearest neighbours are listed, so longer bonds may be left out.", "The remaining notes are on the crystal's structure and ground state.", "The gap in r²SCAN is typically 20 to 30% too narrow, by our tests."], "caution": "Some of these results are doubtful; see the notes after them.", "values": {"host_band_gap_eV": 4.09, "stable_charges": null, "transition_levels": [{"charges": "+1/-2", "above_valence_band_eV": null, "below_conduction_band_eV": null}, {"charges": "-2/-4", "above_valence_band_eV": 3.31, "below_conduction_band_eV": 0.78}]}, "structure": {"cell": {"a": 23.513, "b": 4.894, "c": 9.741, "beta": 102.63}, "sites": [["Na", "8f", 0.0511, 0.0174, 0.4111], ["Na", "8f", 0.1709, 0.0068, 0.706], ["Te", "8f", 0.06, 0.4954, 0.1779], ["Te", "8f", 0.1896, 0.4114, 0.4537], ["O", "8f", 0.046, 0.47, 0.861], ["O", "8f", 0.0523, 0.1194, 0.1549], ["O", "8f", 0.1459, 0.4958, 0.248], ["O", "8f", 0.1475, 0.0989, 0.4621], ["O", "8f", 0.2469, 0.252, 0.3654]], "relaxed_in": "r²SCAN", "starting_structure": "a measured one from the Crystallography Open Database"}, "ground_state": {"method": "r²SCAN", "program": "our DFT code", "energy_above_hull_meV_per_atom": 0, "magnetic_order": "none"}, "notes_on_the_results": {"notes": ["Charges from +2 to −4 were calculated, in a supercell of 72 atoms whose images lie 9.8 Å apart. There, at one mean-value k-point, away from Γ, VASP relaxed 38 defect structures with PBEsol, and then, with r²SCAN, the best at each charge that the defect held. A relaxation stops, often at its first step in the second functional, once it is predicted to gain under 4 meV more in the first or 8 meV in the second, and that gain is counted. One that runs out of steps may have up to 50 meV left. The size correction (after Kumagai and Oba) uses a static permittivity of 6 to 40 by axis. Of two sites it is on the one that is lowest at a charge of −4, by 0.14 eV in PBEsol. Its other charges were started only there, and on another site its levels may differ.", "VASP then ran HSE06 on six of the defect's structures and on the perfect cell, with the atoms held. Those are the states that were stable in r²SCAN or might become so, and the hybrid hasn't tested any other charge. The valence-band top is the perfect cell's highest level, moved by r²SCAN's step from its k-point to the true top, and the gap of 4.1 eV is HSE06's by our DFT code. These values leave out spin–orbit coupling, which narrows the ground state's gap by 0.04 eV.", "The study in r²SCAN has these doubts. The closed shell at a charge of 0 came out unstable beside a stable open one, from whose structure it wasn't started. So a lower form or spin of it may have been missed, and its energy and levels aren't settled. With the Fermi level at the conduction-band bottom, Na on Te's site and a distant vacancy of Na together cost 0.8 eV less, so there this vacancy may turn into such a pair. By this method a hole also traps itself in the perfect crystal, by 0.44 eV, so no more than the rest of its depth binds it to the defect. A charge of −1 may be stable too, since there is only a bound on its energy. The hybrid ran only on its structures, so a level beside a charge of 0 isn't settled here either.", "As the Fermi level rises through the gap, the defect's charge seems to go from +1 to −2, then −4. (+1/−2) isn't settled: at a charge of −1, its hole might trap itself in so polar a crystal, and no distortion that would trap it was calculated. Whatever that state's energy, the charges 0 and −2 cross 0.95 eV above the valence-band top and 3.13 eV below the conduction-band bottom. The charge of +1 may not be stable at all, since the state at a charge of −1 may lie lower. (−2/−4) lies 3.31 eV above the valence-band top and 0.78 eV below the conduction-band bottom. It takes more than one electron at once (negative U), and there the charge −3 lies 0.18 eV higher.", "Counting from the valence-band top, the study from r²SCAN's energies, in the same gap, has (+1/−2) unsettled at 0.99 eV; (−2/−3) unsettled at 3.09 eV; (−3/−4) at 3.42 eV. That study's energy at a charge of −3 isn't plain r²SCAN's, whose self-interaction tends to spread a carrier. The trapped hole's energy is taken from its orbital, as calculated in the same structure without that carrier. Not all of that study's levels are settled.", "At a charge of −4, one O atom nearby moves 1.0 Å away from the site, and then has 1 Te at 2.00 Å and 4 Na at 2.29 to 2.41 Å, while one other O atom moves 0.7 Å away from the site. At a charge of −2, one O atom nearby moves 1.2 Å away from the site, and then has 1 Te at 1.88 Å and 4 Na at 2.38 to 2.46 Å, while 2 other O atoms move 1.0 to 1.1 Å. At a charge of +1, with one unpaired electron and 98% of the atoms' spin on two O, one O atom nearby moves 1.2 Å away from the site, and then has 1 Te at 1.82 Å and 2 Na at 2.31 to 2.49 Å, while 2 other O atoms move 0.7 to 0.9 Å, and two O have formed a bond of 1.34 Å.", "At a charge of +1, HSE06 leaves a force of 0.9 eV/Å, net of any in the perfect cell, on an atom, so that state might gain up to some tenths of an eV by relaxing. With self-interaction taken out, the study in r²SCAN traps a hole 3.42 eV from the valence-band top, at a charge of −3. Methods can differ by half an eV or more on such a carrier, even on one structure.", "These further numbers aren't settled. By HSE06's own states, at +1, 0, −2, −3 and −4, (+1/−2) lies 1.16 eV above the valence-band top.", "In the study in r²SCAN, the last electron at a charge of −4 is bound hardly more deeply, if at all, than one that traps itself in the perfect crystal, which gains 0.99 eV with its self-interaction avoided. So it may belong or pass to the host, and that charge may not be stable. HSE06 often makes so wide a gap too narrow, by a few tenths of an eV or, in the widest, by over 2 eV, so levels may lie further from one edge or both than is given, and one just inside the true gap may be missed."]}, "run_times": {"this_property": ["Our DFT code, r²SCAN single point (36 atoms, 25 k-points): 34 s on 4 vCPUs (Intel Xeon Platinum 8259CL).", "Our DFT code, HSE06 single point with band energies (36 atoms, 10 k-points, bands at 4 k-points): 4.7 min on 16 vCPUs (Intel Xeon).", "Our DFT code, r²SCAN single point with band energies (36 atoms, 36 k-points, bands at 4 k-points): 36 s on 4 vCPUs (Intel Xeon 6975P-C).", "Our DFT code, r²SCAN DFPT Γ-point phonons, permittivity and Born charges with their ground state (36 atoms, 25 k-points, further k-points of its own for the field's response): 8 s on one H100 GPU.", "pydefect, finite-size charge corrections, 48 runs: 2 to 5 s each on 4 vCPUs, summing to 1.9 min.", "Its runs, timed or not, include those on the perfect crystal, and the semilocal search for the defect's structures."]}}